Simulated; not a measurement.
{"material": "amorphous Ge₁₇Te₈₃", "family": "infrared chalcogenide glasses", "design": {"base": "Te", "second": "Ge", "second_percent": 17, "third": null, "third_percent": 0, "fourth": null, "fourth_percent": 0}, "nominal_atomic_percent": {"Ge": 17.0, "Te": 83.0}, "method": "One cell of this glass, which learned potentials quenched from the melt and DFT then relaxed. One cell's values scatter about the glass's. The melts were cooled under a load, which was chosen to bring six trial glasses near their measured densities. So fast a quench leaves more disorder than a real glass has, and the composition may really crystallise or unmix. VASP then calculated the cells in r²SCAN+rVV10 at one k-point, without spin. A cell counts as relaxed if no force is over 0.15 eV/Å. A learned potential proposes how the ions follow a strain or a field, and directions in which it slides are pinned. That can leave one cell's modulus a fifth too high. The moduli are Voigt's averages, an upper bound. Neighbours are counted within 0.4 Å of the sum of their covalent radii but not across four-membered rings, and their means are over the atoms. The mean bond length averages each kind of bond's median. The formation energy is from the elements' crystals and molecules, whose runs had their own cutoff and k-meshes, with no correction. The electrons' responses are plain r²SCAN's. The spectrum is of independent electrons on a finer mesh, with the empty bands raised by HSE06's shift. Tauc's line is fitted where α is 100,000 to 400,000 per cm. The index is at 1550 nm, from that spectrum alone. The index leaves out the defects' absorption, below the Tauc gap or under 0.25 eV in r²SCAN. A nearly gapless cell's index can be a fifth from the others'.", "check_against_measurements": {"summary": "Against measurements on chalcogenide films and glasses, this method's mean error, and its root-mean-square error in a change, were: density 3% low and 4% (32 cases, and 1 with no value); Young's modulus 14% low and 20% (32 cases); index 7% high and 11% (18 cases); dielectric constant κ 4% high and 24% (8 cases, and 2 with no value); Tauc gap 22% low and 29% (27 cases). Over amorphous materials of all sorts, they were 1% high and 2% for 50 bond lengths, and 1% high and 13% for 53 coordination numbers. Between like materials the Tauc gap did no better than predicting no change. There were too few cases to judge dielectric constant κ. No formation energy or thermal conductivity was compared.", "properties": {"density": {"bar": "met", "least_change_taken_as_resolved": "10%"}, "Young's modulus": {"bar": "missed, with an error in a change of 20%, against a bar of 13% and 44% for predicting no change", "least_change_taken_as_resolved": "22%"}, "refractive index": {"bar": "missed, with an error in a change of 11%, against a bar of 3.5% and 22% for predicting no change", "least_change_taken_as_resolved": "13%"}, "mean bond length": {"bar": "missed, with an error in a change of 2.7% among films, against a bar of 2% and 22% for predicting no change", "least_change_taken_as_resolved": "4%"}, "mean coordination number": {"bar": "missed, with an error in a change of 13% (15% among films), against a bar of 10% and 69% for predicting no change", "least_change_taken_as_resolved": "17%"}}, "failed": {"Tauc gap, between like materials": "an error in a change of 29%, against a bar of 9% and 24% for predicting no change"}}, "atoms_in_the_cell": {"Ge": 17, "Te": 83}, "density_g_per_cm3": 5.567, "youngs_modulus_gpa": 19.297, "mean_coordination": 2.42, "mean_bond_length_angstrom": 2.73, "formation_energy_ev_per_atom": 0.086, "refractive_index": 4.662, "tauc_gap_ev": 0.504, "bulk_modulus_gpa": 15.54, "shear_modulus_gpa": 7.462, "hse06_gap_between_levels_at_gamma_ev": 0.265, "failures": ["It gave no response to a field. Its gap in r²SCAN is under 0.25 eV, which is too narrow for a finite field."], "structure_from_the_learned_potential": {"cubic_cell_side_angstrom": 15.078, "positions_angstrom": {"Ge": [[6.687, 10.557, 14.49], [0.554, 0.724, 14.175], [14.041, 15.076, 10.977], [9.897, 4.569, 10.812], [7.547, 10.385, 12.203], [11.064, 0.734, 3.148], [9.169, 2.015, 6.049], [1.236, 6.558, 13.59], [11.95, 4.547, 4.12], [8.249, 6.048, 14.251], [2.111, 3.859, 11.408], [10.621, 8.766, 8.929], [2.553, 9.009, 0.892], [3.531, 7.124, 7.181], [4.867, 7.696, 12.708], [14.725, 8.258, 7.869], [8.705, 3.934, 2.837]], "Te": [[9.185, 5.688, 4.747], [2.585, 14.563, 1.879], [4.013, 3.647, 8.582], [14.699, 8.631, 13.733], [2.646, 6.758, 11.403], [6.131, 8.178, 0.319], [2.751, 6.399, 0.655], [11.128, 8.592, 6.261], [10.421, 14.543, 0.676], [8.492, 6.734, 10.368], [13.22, 6.714, 6.022], [5.716, 9.332, 10.717], [10.742, 7.712, 0.526], [12.452, 1.791, 12.025], [13.769, 0.237, 2.655], [0.047, 9.438, 1.695], [8.413, 2.414, 11.095], [1.372, 0.795, 11.66], [13.143, 7.583, 9.938], [5.319, 6.081, 8.761], [6.388, 13.248, 2.496], [6.163, 1.82, 8.168], [4.596, 12.088, 14.221], [11.054, 13.605, 4.921], [10.799, 10.914, 14.09], [11.786, 11.345, 9.26], [13.055, 1.074, 14.701], [7.921, 1.597, 3.787], [4.349, 9.924, 2.521], [10.274, 0.784, 9.832], [8.552, 1.327, 0.034], [3.658, 13.302, 9.779], [10.696, 13.028, 12.228], [1.957, 14.899, 5.885], [8.613, 10.732, 7.833], [14.975, 2.489, 7.186], [8.761, 14.986, 7.56], [2.705, 0.465, 8.494], [0.7, 4.768, 5.58], [13.413, 10.909, 7.012], [14.472, 3.673, 3.13], [13.962, 3.872, 9.333], [4.306, 6.891, 4.683], [13.595, 12.704, 1.669], [13.581, 10.133, 11.137], [4.19, 3.607, 13.284], [9.749, 8.965, 12.265], [11.35, 4.581, 8.605], [12.389, 6.506, 13.743], [7.934, 3.889, 7.363], [7.955, 9.901, 3.981], [11.007, 3.503, 1.732], [7.016, 8.992, 6.456], [2.851, 10.045, 13.55], [6.487, 5.311, 12.146], [7.752, 7.463, 2.711], [11.551, 11.501, 3.277], [12.25, 7.351, 2.945], [0.103, 4.294, 13.296], [5.105, 1.091, 12.615], [13.783, 12.962, 12.491], [1.125, 13.34, 14.862], [8.37, 11.817, 0.934], [5.534, 4.461, 4.867], [5.202, 12.694, 6.113], [2.556, 11.688, 3.782], [2.185, 2.021, 0.651], [1.591, 9.875, 9.359], [4.313, 0.632, 4.654], [6.207, 12.638, 8.748], [3.538, 3.058, 3.516], [6.935, 4.499, 0.997], [5.955, 0.226, 0.099], [0.744, 9.744, 4.457], [7.842, 12.901, 11.667], [13.573, 14.874, 8.458], [0.425, 12.288, 8.365], [14.728, 6.376, 2.093], [3.597, 9.696, 7.439], [10.478, 4.363, 13.384], [7.788, 13.159, 5.0], [1.359, 6.046, 8.172], [11.72, 2.168, 5.706]]}}, "structure_relaxed_by_dft": {"cubic_cell_side_angstrom": 15.222, "positions_angstrom": {"Ge": [[6.87, 10.642, 14.762], [0.655, 0.651, 14.323], [14.227, 15.218, 11.082], [9.877, 4.595, 10.865], [7.64, 10.451, 12.428], [11.232, 0.752, 3.062], [9.286, 1.933, 6.046], [1.261, 6.66, 13.74], [12.182, 4.604, 4.162], [8.348, 6.223, 14.41], [2.285, 4.076, 11.576], [10.553, 8.816, 9.003], [2.594, 9.125, 1.018], [3.677, 7.18, 7.136], [4.921, 7.764, 12.99], [14.856, 8.304, 8.012], [8.912, 4.003, 2.887]], "Te": [[9.475, 5.671, 4.827], [2.235, 14.436, 2.042], [4.208, 3.597, 8.787], [14.891, 8.734, 13.941], [2.704, 6.934, 11.573], [6.242, 8.276, 0.479], [2.814, 6.495, 0.668], [11.308, 8.692, 6.316], [10.382, 14.855, 0.511], [8.42, 6.785, 10.555], [13.416, 6.88, 6.079], [5.772, 9.385, 10.989], [10.931, 7.746, 0.502], [12.664, 1.836, 12.104], [13.883, 0.181, 2.659], [0.024, 9.322, 1.752], [8.528, 2.331, 11.145], [1.403, 0.874, 11.8], [13.324, 7.687, 10.085], [5.459, 6.091, 8.69], [6.583, 13.496, 2.453], [6.288, 1.726, 8.129], [4.754, 12.182, 14.565], [10.859, 13.676, 4.768], [10.927, 10.974, 14.215], [11.755, 11.326, 9.468], [13.251, 1.164, 14.761], [8.129, 1.605, 3.694], [4.176, 10.138, 2.831], [10.399, 0.798, 9.839], [8.622, 1.704, 0.015], [3.536, 13.543, 9.849], [10.783, 13.162, 12.446], [1.928, 0.03, 6.057], [8.587, 10.632, 8.113], [15.024, 2.689, 7.305], [8.818, 15.077, 7.607], [2.623, 0.677, 8.691], [0.756, 4.795, 5.598], [13.425, 10.96, 7.145], [14.726, 3.562, 3.173], [14.035, 4.145, 9.411], [4.374, 6.877, 4.622], [13.024, 13.058, 1.373], [13.721, 10.193, 11.214], [4.148, 3.713, 13.608], [9.839, 8.995, 12.401], [11.376, 4.697, 8.688], [12.538, 6.562, 13.803], [8.038, 3.836, 7.321], [7.976, 9.983, 4.125], [11.244, 3.558, 1.806], [7.025, 8.965, 6.573], [2.925, 10.24, 13.843], [6.533, 5.416, 12.382], [8.044, 7.637, 2.718], [11.973, 11.547, 3.419], [12.471, 7.26, 2.863], [0.138, 4.393, 13.3], [5.213, 1.327, 12.656], [13.984, 13.098, 12.57], [1.01, 13.349, 14.933], [8.566, 12.004, 0.985], [5.606, 4.449, 4.878], [5.075, 12.772, 5.982], [2.125, 11.649, 3.961], [2.456, 1.709, 0.718], [1.577, 9.918, 9.17], [4.271, 0.556, 4.724], [5.942, 12.977, 8.649], [3.676, 2.996, 3.48], [7.107, 4.646, 1.088], [6.115, 0.407, 15.091], [0.458, 9.55, 4.652], [7.991, 12.92, 11.697], [13.729, 14.999, 8.56], [0.314, 12.427, 8.423], [14.99, 6.279, 2.055], [3.854, 9.748, 7.469], [10.6, 4.452, 13.419], [7.756, 13.332, 4.998], [1.469, 6.188, 8.129], [11.835, 2.037, 5.551]]}}, "run_times": ["melt and quench on a learned NEP in LAMMPS, and an anneal on PET-MAD-S 1.6, 6 runs (100 atoms): 801 to 1,432 s each on 4 vCPUs (AMD EPYC).", "r²SCAN+rVV10 relaxation in VASP, 6 runs (100 atoms): 914 to 2,281 s each on 16 vCPUs (AMD EPYC, Intel Xeon).", "r²SCAN response to a field in VASP (100 atoms): 1,595 s on 16 vCPUs (Intel Xeon).", "r²SCAN+rVV10 force constants in VASP (100 atoms): 561 s on 16 vCPUs (Intel Xeon).", "r²SCAN+rVV10 elastic constants in VASP, 6 runs (100 atoms): 786 to 2,176 s each on 16 vCPUs (AMD EPYC, Intel Xeon).", "HSE06 levels in VASP, 4 runs (100 atoms): 183 to 303 s each on 16 vCPUs (AMD EPYC).", "r²SCAN optical spectrum in VASP, 4 runs (100 atoms): 518 to 971 s each on 16 vCPUs (AMD EPYC).", "r²SCAN response to a field in VASP, with no result, 3 runs: 64 to 188 s each on 16 vCPUs (AMD EPYC, Intel Xeon)."]}